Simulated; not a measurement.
{"formula": "VOF2", "space_group": "P1", "property": "orbital make-up of the electronic states", "method": {"name": "r²SCAN+U (U = 1 eV on V), with Löwdin's projections of the states", "program": "our DFT code", "known_error": "In our tests on eleven compounds of Cr to Ni, VASP's U, which acts on other orbitals than our DFT code's, gave the d states 1 to 9 points more of the valence edge, in one made the lowest empty state another band's, and moved the d states' centre up by up to 0.4 eV and the anion's p down by up to 0.6 in the five where those were compared, while another choice of orbitals often changes a share by 10 to 60% of itself."}, "notes": ["Our DFT code projects the states on free atoms' orbitals, made orthogonal by Löwdin's method, and our own script averages over energy, so counts and shares are approximate.", "A shell's centre is the mean energy of the middle 80% of its filled states, over all its element's atoms, and its marks are the means around their 10% and 90% points. Its count includes its share of the bonds, so a formally empty shell has one too.", "What a shell has below the lowest energy that is counted, as in the 2s bands of N, O and F, is left out, so its count can be short.", "Energies are from the valence-band top, and states are counted down to −12 eV. A shell may have gaps between its marks, so its centre is a mean and needn't be a level. Weight in a distant band can pull a mark far out, and the centre too.", "The U lowers the filled states of the shell that it acts on and raises the empty ones, so these figures depend on its size.", "The shares of the highest filled and the lowest empty state are means over any states that are degenerate with them. Those within 0.3 eV can differ, since a flatter band nearby can outweigh that state.", "The rest of the states lies in shells that aren't named, such as most elements' outer s, or in no orbital, as between the atoms. Most metals' empty p shells aren't projected on, so their neighbours' counts and shares take in part of that weight.", "The remaining notes are on the crystal's structure and ground state.", "In our tests on five chlorides and bromides, the gap in r²SCAN with a U was up to 1.5 eV too narrow. We have tested no fluoride, whose gap may be several eV too narrow.", "r²SCAN+U can choose the wrong magnetic order, or give one to a crystal that really has none."], "caution": "The crystal's structure or ground state is in some doubt; see the notes after the results.", "values": {"filled_shells": {"V 3d": {"electrons_per_atom": 2.9, "centre_eV": -3.57, "lower_mark_eV": -6.4, "upper_mark_eV": -0.2}, "O 2p": {"electrons_per_atom": 4.6, "centre_eV": -3.56, "lower_mark_eV": -5.7, "upper_mark_eV": -2.2}, "F 2p": {"electrons_per_atom": 5.6, "centre_eV": -4.78, "lower_mark_eV": -6.5, "upper_mark_eV": -2.9}}, "shares_within_0.3_eV_of_the_valence_band_top_percent": {"V 3d": 81, "F 2p": 15, "O 2p": 3, "the rest": 1}, "shares_within_0.3_eV_of_the_conduction_band_bottom_percent": {"V 3d": 77, "O 2p": 14, "F 2p": 6, "the rest": 2}, "shares_of_the_highest_filled_state_percent": {"V 3d": 80, "F 2p": 14, "O 2p": 6, "the rest": 1}, "shares_of_the_lowest_empty_state_percent": {"V 3d": 84, "O 2p": 8, "F 2p": 6, "the rest": 2}}, "structure": {"cell": {"a": 5.173, "b": 5.287, "c": 12.576, "alpha": 91.87, "beta": 90.51, "gamma": 119.35}, "sites": [["V", "1a", 0, 0, 0], ["V", "1a", 0.0123, 0.0274, 0.5049], ["V", "1a", 0.3142, 0.64, 0.1628], ["V", "1a", 0.3343, 0.6949, 0.6713], ["V", "1a", 0.6712, 0.2943, 0.3378], ["V", "1a", 0.6867, 0.3597, 0.8374], ["O", "1a", 0.1041, 0.3508, 0.0868], ["O", "1a", 0.2215, 0.3089, 0.5821], ["O", "1a", 0.4175, 0.9842, 0.7452], ["O", "1a", 0.5798, 0.0277, 0.2501], ["O", "1a", 0.7932, 0.1897, 0.4406], ["O", "1a", 0.8955, 0.6512, 0.9122], ["F", "1a", 0.0628, 0.5369, 0.2858], ["F", "1a", 0.1272, 0.8649, 0.1166], ["F", "1a", 0.206, 0.8005, 0.5443], ["F", "1a", 0.2759, 0.1557, 0.3824], ["F", "1a", 0.3915, 0.1747, 0.9457], ["F", "1a", 0.4336, 0.4978, 0.7793], ["F", "1a", 0.5544, 0.5045, 0.2256], ["F", "1a", 0.6088, 0.8227, 0.0535], ["F", "1a", 0.719, 0.8264, 0.6116], ["F", "1a", 0.7574, 0.6687, 0.4148], ["F", "1a", 0.8712, 0.1348, 0.8815], ["F", "1a", 0.9219, 0.4688, 0.7115]], "relaxed_in": "r²SCAN+U (U = 1 eV on V)", "starting_structure": "a calculated one from the Materials Project"}, "ground_state": {"method": "r²SCAN+U", "program": "our DFT code", "energy_above_hull_meV_per_atom": 33, "magnetic_order": "antiferromagnetic", "kind_of_order_is_decided_in_this_method": false}, "notes_on_the_results": {"notes": ["The remaining notes are on the crystal's structure and ground state.", "The crystal lies 33 meV per atom above another structure of this formula, one from our own calculations in space group Cc.", "The magnetic order is undecided, since the lowest states are too close to rank with confidence.", "The electrons with a U may settle in several states, and this is the lowest that a search found in this cell."]}, "run_times": {"this_property": ["Our DFT code, r²SCAN+U single point with density of states (48 atoms, 45 k-points, 330-point k-mesh for the density of states, spin-polarised): 17 min on 16 vCPUs (Intel Xeon)."]}}